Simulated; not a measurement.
{"formula": "YPt2B", "space_group": "P6_222", "property": "orbital make-up of the electronic states", "method": {"name": "r²SCAN, with Löwdin's projections of the states", "program": "our DFT code", "known_error": "In our tests on 61 crystals, our DFT code and VASP agreed within 0.05 eV on a centre and 1 point on a share nine times in ten, but another choice of orbitals often changes a share by 10 to 60% of itself, and typically moves a centre by 0.1 eV, or by 0.3 for an early metal's d and 0.7 for a metal's p."}, "notes": ["Our DFT code projects the states on free atoms' orbitals, made orthogonal by Löwdin's method, and our own script averages over energy, so counts and shares are approximate.", "A shell's centre is the mean energy of the middle 80% of its filled states, over all its element's atoms, and its marks are the means around their 10% and 90% points. Its count includes its share of the bonds, so a formally empty shell has one too.", "Energies are from the Fermi level, and states are counted down to −12 eV, or −17 for Y 4d and B 2p. A shell may have gaps between its marks, so its centre is a mean and needn't be a level. Weight in a distant band can pull a mark far out, and the centre too.", "Densities of states are of both spins, and are converged to about 5%, except beside narrow peaks and in dips. Those at the Fermi level are averaged over about 0.1 eV, so beside a steep edge they take in its tail.", "The rest of the states lies in shells that aren't named, such as most elements' outer s, or in no orbital, as between the atoms. Most metals' empty p shells aren't projected on, so their neighbours' counts and shares take in part of that weight.", "The d shell of Y is wide enough to take in part of the neighbours' states, so its weight in the filled states and at the Fermi level can be too high.", "These states are calculated without spin–orbit coupling, which would split Pt 5d."], "structure": {"cell": {"a": 5.322, "c": 7.963}, "sites": [["Y", "3c", 0.5, 0, 0], ["Pt", "6i", 0.1525, 0.305, 0], ["B", "3d", 0.5, 0, 0.5]], "relaxed_in": "r²SCAN", "starting_structure": "a calculated one from the Materials Project"}, "values": {"filled_shells": {"Y 4d": {"electrons_per_atom": 2.0, "centre_eV": -3.19, "lower_mark_eV": -7.1, "upper_mark_eV": -0.6}, "Pt 5d": {"electrons_per_atom": 8.9, "centre_eV": -3.98, "lower_mark_eV": -6.2, "upper_mark_eV": -2.1}, "B 2p": {"electrons_per_atom": 2.6, "centre_eV": -4.65, "lower_mark_eV": -6.9, "upper_mark_eV": -1.0}}, "states_at_the_fermi_level_per_eV_per_atom": 0.2, "mean_states_per_eV_per_atom_in_ranges_from_the_fermi_level": {"−1.5 to 0 eV": 0.34, "−0.3 to 0 eV": 0.23, "0 to 0.3 eV": 0.11, "0 to 1.5 eV": 0.32}, "shares_at_the_fermi_level_percent": {"Y 4d": 50, "Pt 5d": 18, "B 2p": 14, "the rest": 18}, "states_at_the_fermi_level_per_eV_per_atom_of_its_element": {"Y 4d": 0.41, "Pt 5d": 0.072, "B 2p": 0.11}}, "ground_state": {"method": "r²SCAN", "program": "our DFT code", "energy_above_hull_meV_per_atom": 0, "magnetic_order": "none"}, "notes_on_the_results": {"notes": ["Within 1.5 eV of the Fermi level the density of states, per eV and atom and averaged over about 0.1 eV, is highest (0.63) at −0.85 eV. Within 1.5 eV of the Fermi level it is lowest (0.095) at +0.15 eV."]}, "run_times": {"this_property": ["Our DFT code, r²SCAN single point with density of states (12 atoms, 320 k-points, 1,764-point k-mesh for the density of states): 25 s on 16 vCPUs (AMD EPYC)."]}}